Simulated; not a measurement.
{"formula": "Ba3AcInS6", "space_group": "R-3c", "property": "electric field gradients and quadrupole couplings", "method": {"name": "r²SCAN+rVV10", "program": "dft", "known_error": "In our tests on 74 crystals, 83 quadrupole couplings of various elements lay typically 10% from the measured ones, and within 25% four times in five, though small ones can be far off."}, "notes": ["The gradients are for atoms at rest. Vzz is the tensor's principal value of largest size. A coupling is the size of eQVzz/h, for the isotope's tabulated quadrupole moment Q (Stone, IAEA, INDC(NDS)-0833, 2021).", "Spin–orbit coupling is left out, which can move the gradients at and beside In. In our tests it moved some heavy elements' by next to nothing, and Bi's in Bi₂Se₃ by over half.", "We haven't compared a gradient at Ac with measurement, so the known error doesn't cover it.", "The remaining notes are on the crystal's structure and ground state.", "The gap in r²SCAN+rVV10 is typically 20 to 30% too narrow, by our tests."], "caution": "Some of these results are doubtful; see the notes after them.", "structure": {"cell": {"a": 12.151, "c": 14.422}, "sites": [["Ba", "18e", 0.3781, 0, 0.25], ["In", "6b", 0, 0, 0], ["Ac", "6a", 0, 0, 0.25], ["S", "36f", 0.0284, 0.1894, 0.3912]], "relaxed_in": "r²SCAN+rVV10", "starting_structure": "a guess, made by putting other elements into another crystal's structure, and relaxing or resizing it with learned potentials"}, "values": {"sites": {"Ba": {"Vzz_1e21_V_per_m2": 4.73, "asymmetry": 0.88, "isotope": "137Ba", "quadrupole_coupling_size_MHz": 27.0, "highest_NQR_line_MHz": 15.2}, "In": {"Vzz_1e21_V_per_m2": -1.72, "asymmetry": 0.0, "Vzz_axis": "along c", "isotope": "115In", "quadrupole_coupling_size_MHz": 32.1, "highest_NQR_line_MHz": 5.35}, "Ac": {"Vzz_1e21_V_per_m2": -35.8, "asymmetry": 0.0}, "S": {"Vzz_1e21_V_per_m2": 5.76, "asymmetry": 0.29, "isotope": "33S", "quadrupole_coupling_size_MHz": 9.67, "highest_NQR_line_MHz": 4.9}}}, "ground_state": {"method": "r²SCAN+rVV10", "program": "dft", "energy_above_hull_meV_per_atom": 0, "magnetic_order": "none"}, "notes_on_the_results": {"notes": ["By Löwdin's projections, In's p orbital along the axis of Vzz holds 0.55 electrons, and the two across it 0.52 each on average. These counts move charge from anions to cations, so they compare only between sites with like neighbours, and to about 0.03 electron. In our tests an imbalance of under 0.2 electron followed the gradient poorly.", "Where the asymmetry is near 1, Vzz's sign and axis say little."]}, "run_times": {"this_property": ["r²SCAN+rVV10 single point with electric field gradients (22 atoms, 80 k-points): 7 s on 16 vCPUs (AMD EPYC).", "r²SCAN+rVV10 single point (22 atoms, 80 k-points): 25 s on 16 vCPUs (Intel Xeon).", "Together these used 8.5 vCPU-minutes."]}}